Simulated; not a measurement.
{"formula": "K2P2S6", "space_group": "Immm", "property": "dielectric response", "method": {"name": "r²SCAN perturbation theory for the field, and r²SCAN+rVV10 finite displacements for the vibrations, at 0 K", "program": "dft", "known_error": "In our tests against measurements, in r²SCAN, electronic permittivities of main-group and closed-shell compounds were typically 4% too high (65 crystals), and static ones under 20 were 4% off (85, mostly measured at room temperature)."}, "notes": ["The indices and the reflectance, at normal incidence, hold well below the gap and above the vibrations, and the polarisability is by Clausius and Mossotti's relation. A single permittivity is a mean over directions, and the single index and the reflectance follow from the mean electronic permittivity. The principal indices are listed lowest first, and the birefringence is their spread.", "Tensors have x along a and y in the plane of a and b, and a Born tensor is that of the atom at its site's listed position, with a row for each direction of the field. An element's sites are numbered in the structure's order.", "The listed frequencies are harmonic, at Γ and transverse, with each degenerate set given once. Stability away from Γ wasn't calculated.", "The remaining notes are on the crystal's structure and ground state.", "The gap in r²SCAN+rVV10 is typically 20 to 30% too narrow, by our tests."], "structure": {"cell": {"a": 6.828, "b": 8.12, "c": 9.082}, "sites": [["K", "4g", 0, 0.2581, 0], ["P", "4i", 0, 0, 0.3383], ["S", "4h", 0, 0.1926, 0.5], ["S", "8m", 0.2478, 0, 0.2267]], "relaxed_in": "r²SCAN+rVV10", "starting_structure": "a calculated one from the Materials Project"}, "values": {"static_permittivity": 7.21, "electronic_permittivity": 4.04, "ionic_permittivity": 3.17, "refractive_index": 2.01, "principal_refractive_indices": [1.861, 2.068, 2.092], "birefringence": 0.231, "reflectance_below_the_gap": 0.113, "electronic_polarisability_Å3_per_formula_unit": 30.2, "static_permittivity_tensor": [[8.21, 0, 0], [0, 5.73, 0], [0, 0, 7.69]], "electronic_permittivity_tensor": [[4.28, 0, 0], [0, 3.46, 0], [0, 0, 4.38]], "born_charges_e": [{"site": "K", "mean": 1.2, "tensor": [[1.23, 0, 0], [0, 1.13, 0], [0, 0, 1.23]]}, {"site": "P", "mean": 2.55, "tensor": [[3.03, 0, 0], [0, 0.78, 0], [0, 0, 3.83]]}, {"site": "S1", "mean": -1.07, "tensor": [[-0.38, 0, 0], [0, -0.73, 0], [0, 0, -2.09]]}, {"site": "S2", "mean": -1.34, "tensor": [[-1.94, 0, 0.58], [0, -0.59, 0], [0.83, 0, -1.48]]}], "infrared_active_frequencies_cm-1": [39, 87, 98, 103, 195, 232, 255, 392, 530, 542, 661], "permittivity_that_each_adds": [0.58, 0.71, 0.66, 0.56, 0.02, 0.05, 0.01, 0.14, 0.02, 0.27, 0.16], "other_optical_frequencies_cm-1": [24, 64, 73, 89, 99, 108, 108, 167, 180, 195, 252, 310, 342, 417, 607, 667], "highest_polar_longitudinal_frequency_cm-1": 698}, "ground_state": {"method": "r²SCAN+rVV10", "program": "dft", "energy_above_hull_meV_per_atom": 0, "magnetic_order": "none"}, "notes_on_the_results": {"notes": ["Of the 3.17 that the ions add to the mean permittivity, 0.71 comes from the vibration at 87 cm⁻¹ (kinetic energy 76% K and 17% S), 0.66 from that at 98 cm⁻¹ (76% K and 17% S) and 0.58 from that at 39 cm⁻¹ (100% S). The polar vibrations' mean frequency, weighted by what each adds and taken over inverse squares, is 72 cm⁻¹.", "The lowest optical vibration's kinetic energy is 89% S and 11% P, and the highest one's 64% P and 36% S.", "The structure's symmetry forbids piezoelectricity."]}, "run_times": {"this_property": ["r²SCAN+rVV10 finite-difference Γ-point phonons with their ground state (10 atoms, 72 k-points): 35 s on 16 vCPUs (AMD EPYC).", "r²SCAN DFPT permittivity and Born charges with their ground state (10 atoms, 72 k-points, further k-points of its own for the field's response): 21 s on 16 vCPUs (AMD EPYC).", "Together these used 15 vCPU-minutes."]}}